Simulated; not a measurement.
{"formula": "LiO2", "space_group": "Pbca", "property": "electronic permittivity and Born charges", "method": {"name": "HSE06 perturbation theory, with the ions held, on the structure from r²SCAN, in its magnetic order", "program": "dft", "known_error": "In our tests of HSE06 on 15 magnetic insulators, beside four in which it gave no value or didn't finish, the electronic permittivity was typically 6% from the measured one, and no crystal's mean error was much over 10%, except in two compounds of Eu, whose values were 20 and 51% too high."}, "notes": ["The indices and the reflectance, at normal incidence, hold well below the gap and above the vibrations, and the polarisability is by Clausius and Mossotti's relation. A single permittivity is a mean over directions, and the single index and the reflectance follow from the mean electronic permittivity. The principal indices are listed lowest first, and the birefringence is their spread.", "Tensors have x along a and y in the plane of a and b, and a Born tensor is that of the atom at its site's listed position, with a row for each direction of the field.", "The structure's stability wasn't tested in HSE06.", "The remaining notes are on the crystal's structure and ground state.", "Where the moments lie on non-metals, the gap in r²SCAN can be far narrower than a hybrid functional's.", "r²SCAN can choose the wrong magnetic order, or give one to a crystal that really has none."], "caution": "Some of these results are doubtful; see the notes after them.", "structure": {"cell": {"a": 4.797, "b": 4.857, "c": 4.929}, "sites": [["Li", "4a", 0, 0, 0], ["O", "8c", 0.0882, 0.0932, 0.451]], "relaxed_in": "r²SCAN", "starting_structure": "a guess, made by putting other elements into another crystal's structure, and relaxing or resizing it with learned potentials"}, "values": {"electronic_permittivity": 2.5, "refractive_index": 1.58, "principal_refractive_indices": [1.513, 1.58, 1.647], "birefringence": 0.135, "reflectance_below_the_gap": 0.051, "electronic_polarisability_Å3_per_formula_unit": 2.28, "electronic_permittivity_tensor": [[2.5, 0, 0], [0, 2.71, 0], [0, 0, 2.29]], "born_charges_e": [{"site": "Li", "mean": 1.11, "tensor": [[1.11, -0.25, -0.1], [0.14, 1.09, -0.16], [0.13, 0.08, 1.13]]}, {"site": "O", "mean": -0.55, "tensor": [[-0.55, 0.08, 0.01], [0.05, -0.54, -0.01], [-0.04, -0.01, -0.56]]}]}, "ground_state": {"method": "r²SCAN", "program": "dft", "energy_above_hull_meV_per_atom": 79, "magnetic_order": "antiferromagnetic", "kind_of_order_is_decided_in_this_method": false}, "notes_on_the_results": {"notes": ["Where the gap without exact exchange is narrow or closed, as it is here, HSE06's electronic permittivity can be far off.", "The remaining notes are on the crystal's structure and ground state.", "The crystal's relaxation began in space group Pa-3 with 12 atoms in the primitive cell, and didn't keep that symmetry.", "Another structure of this formula, one from the Materials Project in space group Pnnm, lies 39 meV per atom below the crystal.", "The magnetic order is undecided, since the lowest states are too close to rank with confidence."]}, "run_times": {"this_property": ["HSE06 single point (12 atoms, 96 k-points, spin-polarised): 33 s on 16 vCPUs (Intel Xeon).", "HSE06 DFPT permittivity and Born charges with their ground state (12 atoms, 96 k-points, further k-points of its own for the field's response, spin-polarised): 3.8 min on 32 vCPUs (Intel Xeon).", "Together these used 2.1 vCPU-hours."]}}